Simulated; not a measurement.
{"formula": "BaAl2S4", "space_group": "Cccm", "property": "phonon spectrum", "method": {"name": "harmonic phonons by finite displacements in r²SCAN+rVV10", "program": "The DFT code for the forces and phonopy 4.13 for the interpolation, with our own scripts for the force constants and sums", "known_error": "In our tests of r²SCAN on insulators without moments, the highest optical frequency at Γ, without any longitudinal shift, was typically 1.3% from the measured one (91 crystals) and the entropy at 298 K 1.2% (62), with nine in ten within about 6 and 4%, but one soft polar mode was 30% too low."}, "notes": ["The force constants are from frozen waves at 6 distinct wavevectors, on a superlattice that is at least 11 Å across.", "The LO–TO splitting is from Born charges and ε∞ found by perturbation theory with r²SCAN.", "The sums over the modes are given whether or not the crystal survives to each temperature, and leave out anharmonicity and thermal expansion.", "An instability between the calculated wavevectors could be missed, as could a weak one to a uniform strain.", "The Debye temperature is that of a Debye spectrum with the same mean frequency, and can lie far from the usual one, which rests on the sound waves.", "The dispersion's lines are in the reciprocal axes of the conventional cell, and run from Γ up to the wave that doubles the primitive cell. A point with * is interpolated, which is least sure for the lowest branches, and can make a real mode imaginary. At ζ = 0 the longitudinal modes have their shift for that direction.", "Wavevectors q are in the reciprocal axes of the conventional cell. After ≡ comes the shortest equivalent one.", "The remaining notes are on the crystal's structure and ground state.", "The gap in r²SCAN+rVV10 is typically 20 to 30% too narrow, by our tests."], "structure": {"cell": {"a": 5.913, "b": 10.923, "c": 10.963}, "sites": [["Ba", "4a", 0, 0, 0.25], ["Al", "8l", 0.0007, 0.2582, 0], ["S", "8k", 0.25, 0.25, 0.1562], ["S", "8l", 0.238, 0.9061, 0]], "relaxed_in": "r²SCAN+rVV10", "starting_structure": "a calculated one from the Alexandria database"}, "values": {"has_imaginary_modes": false, "highest_frequency_cm-1": 524, "optical_frequencies_at_gamma_cm-1": [37, 70, 73, 79, 85, 105, 116, 117, 120, 131, 138, 158, 167, 178, 181, 192, 199, 209, 209, 210, 212, 290, 291, 313, 319, 358, 359, 366, 373, 380, 381, 399, 401, 454, 462, 462, 497, 518, 522], "frequencies_at_zone_boundary_cm-1": {"q = (0, 0, 1/2)": [31, 31, 39, 39, 64, 64, 73, 73, 105, 105, 132, 132, 137, 137, 162, 162, 179, 179, 196, 196, 210, 210, 217, 217, 291, 291, 316, 316, 359, 359, 370, 370, 380, 380, 400, 400, 462, 462, 496, 496, 520, 520], "q = (1/2, 1/2, 0)": [46, 54, 57, 70, 87, 90, 110, 114, 114, 115, 132, 132, 134, 134, 160, 165, 171, 177, 186, 187, 195, 202, 229, 233, 233, 234, 348, 351, 353, 355, 373, 374, 374, 380, 442, 456, 468, 471, 484, 488, 498, 522], "q = (1/2, 1/2, 1/2)": [49, 57, 70, 73, 77, 78, 114, 114, 116, 118, 131, 131, 133, 134, 165, 167, 170, 174, 188, 188, 194, 202, 229, 233, 234, 234, 348, 351, 353, 355, 373, 374, 375, 380, 442, 456, 466, 468, 487, 496, 497, 515], "q = (1, 0, 0) ≡ (0, 1, 0)": [57, 63, 65, 66, 70, 77, 86, 95, 107, 114, 124, 125, 126, 129, 160, 162, 165, 172, 195, 203, 204, 208, 211, 213, 290, 292, 320, 327, 358, 359, 366, 373, 373, 374, 406, 409, 455, 489, 493, 501, 523, 523], "q = (1, 0, 1/2) ≡ (0, 1, 1/2)": [60, 60, 66, 66, 79, 79, 85, 85, 116, 116, 117, 117, 129, 129, 161, 161, 168, 168, 199, 199, 207, 207, 210, 210, 291, 291, 323, 323, 358, 358, 370, 370, 374, 374, 408, 408, 474, 474, 497, 497, 523, 523]}, "dispersion_cm-1": {"(ζ, 0, 0)": {"ζ = 0": [0, 0, 0, 37, 70, 77, 79, 90, 105, 116, 117, 120, 131, 138, 158, 167, 178, 181, 192, 199, 209, 210, 210, 212, 290, 291, 313, 319, 358, 359, 366, 373, 380, 381, 401, 439, 454, 462, 497, 515, 518, 522], "ζ = 1/2*": [53, 55, 60, 71, 72, 92, 111, 112, 119, 121, 126, 126, 135, 135, 160, 167, 172, 174, 182, 188, 199, 201, 228, 232, 232, 234, 349, 350, 353, 356, 374, 374, 376, 377, 448, 450, 469, 470, 484, 486, 504, 522], "ζ = 1": [57, 63, 65, 66, 70, 77, 86, 95, 107, 114, 124, 125, 126, 129, 160, 162, 165, 172, 195, 203, 204, 208, 211, 213, 290, 292, 320, 327, 358, 359, 366, 373, 373, 374, 406, 409, 455, 489, 493, 501, 523, 523]}, "(0, ζ, 0)": {"ζ = 0": [0, 0, 0, 37, 70, 73, 79, 85, 105, 116, 120, 131, 135, 138, 158, 167, 178, 181, 192, 199, 209, 209, 212, 220, 290, 291, 313, 319, 358, 359, 366, 373, 380, 381, 399, 407, 454, 462, 497, 499, 518, 522], "ζ = 1/2*": [40, 41, 48, 64, 66, 74, 83, 87, 108, 115, 116, 130, 130, 132, 162, 169, 170, 173, 193, 200, 207, 212, 212, 214, 290, 290, 316, 323, 358, 359, 366, 373, 377, 377, 403, 408, 454, 479, 493, 500, 520, 523], "ζ = 1": [57, 63, 65, 66, 70, 77, 86, 95, 107, 114, 124, 125, 126, 129, 160, 162, 165, 172, 195, 203, 204, 208, 211, 213, 290, 292, 320, 327, 358, 359, 366, 373, 373, 374, 406, 409, 455, 489, 493, 501, 523, 523]}, "(0, 0, ζ)": {"ζ = 0": [0, 0, 0, 37, 70, 73, 79, 85, 105, 116, 117, 131, 137, 138, 158, 167, 178, 181, 192, 199, 209, 209, 210, 224, 290, 291, 313, 319, 358, 359, 366, 373, 380, 381, 399, 401, 462, 462, 495, 497, 518, 522], "ζ = 1/4*": [18, 20, 33, 37, 58, 74, 76, 90, 93, 114, 125, 134, 136, 138, 159, 165, 178, 181, 193, 198, 209, 210, 211, 222, 290, 291, 314, 318, 359, 359, 367, 372, 380, 380, 399, 401, 462, 462, 495, 497, 519, 522], "ζ = 1/2": [31, 31, 39, 39, 64, 64, 73, 73, 105, 105, 132, 132, 137, 137, 162, 162, 179, 179, 196, 196, 210, 210, 217, 217, 291, 291, 316, 316, 359, 359, 370, 370, 380, 380, 400, 400, 462, 462, 496, 496, 520, 520]}}, "density_of_states": {"bin_width_cm-1": 40, "percent_of_modes": [1, 11, 12, 14, 10, 11, 2, 1, 9, 10, 3, 6, 8, 2]}, "mean_frequency_cm-1": 248, "mean_frequency_by_element_cm-1": {"Ba": 83, "Al": 335, "S": 246}, "debye_temperature_of_the_mean_frequency_K": 477, "widest_gap_cm-1": 21, "branch_groups": [{"branches": 14, "range_cm-1": [0, 142], "kinetic_energy_percent": {"S": 42, "Ba": 41, "Al": 17}}, {"branches": 12, "range_cm-1": [148, 292], "kinetic_energy_percent": {"S": 80, "Al": 18}}, {"branches": 4, "range_cm-1": [313, 360], "kinetic_energy_percent": {"S": 87, "Al": 12}}, {"branches": 4, "range_cm-1": [366, 381], "kinetic_energy_percent": {"S": 54, "Al": 46}}, {"branches": 8, "range_cm-1": [399, 524], "kinetic_energy_percent": {"Al": 65, "S": 35}}], "zero_point_energy_meV_per_atom": 46.2, "vibrational_free_energy_meV_per_atom": {"50 K": 46, "100 K": 43, "200 K": 28, "298 K": 3, "600 K": -111, "1000 K": -320}, "vibrational_entropy_J_per_K_mol_atoms": {"50 K": 3.0, "100 K": 8.9, "200 K": 19.5, "298 K": 27.6, "600 K": 43.7, "1000 K": 56.1}, "isochoric_heat_capacity_J_per_K_mol_atoms": {"50 K": 5.6, "100 K": 11.8, "200 K": 18.7, "298 K": 21.6, "600 K": 24.0, "1000 K": 24.6}, "isochoric_specific_heat_at_298_K_J_per_g_K": 0.472, "mean_on_site_force_constant_N_per_m": {"Ba": 69, "Al": 216, "S": 144}, "rms_displacement_along_one_axis_at_298_K_Å": {"Ba": 0.113, "Al": 0.101, "S": 0.106}, "rms_displacement_along_one_axis_at_0_K_Å": {"Ba": 0.042, "Al": 0.053, "S": 0.054}, "rms_displacement_by_axis_at_298_K_Å": {"Ba": {"a": 0.134, "b": 0.101, "c": 0.102}, "Al": {"a": 0.082, "b": 0.108, "c": 0.111}, "S": {"a": 0.096, "b": 0.111, "c": 0.111}}}, "ground_state": {"method": "r²SCAN+rVV10", "program": "dft", "energy_above_hull_meV_per_atom": 0, "magnetic_order": "none"}, "notes_on_the_results": {"notes": ["The optical frequencies at Γ are without the shift of the longitudinal modes, which takes none above the highest.", "The zone's boundary is listed only where a wave doubles the cell. The softest mode there has 66% of its kinetic energy on Ba and 25% on S, and moves the atoms mostly along a. Ba moves furthest."]}, "run_times": {"this_property": ["r²SCAN+rVV10 single point, 15 runs (14 atoms, 32 k-points): 13 to 20 s each on 4 vCPUs (AMD EPYC), summing to 4.2 min.", "r²SCAN+rVV10 single point, 43 runs (28 atoms, 16 k-points): 7 to 20 s each on 16 vCPUs, summing to 7.7 min.", "r²SCAN DFPT permittivity and Born charges with their ground state (14 atoms, 32 k-points, further k-points of its own for the field's response): 9 s on 16 vCPUs (AMD EPYC).", "phonopy, phonon spectrum and thermal properties from given force constants (14 atoms): 3 s on 4 vCPUs (AMD EPYC).", "phonopy, phonon density of states from given force constants (14 atoms): 2 s on 4 vCPUs (AMD EPYC).", "phonopy, phonon dispersion from given force constants (14 atoms): 2 s on 4 vCPUs (AMD EPYC).", "Together these used 2.4 vCPU-hours."]}}